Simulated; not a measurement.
{"formula": "Ti(SO3)2", "space_group": "P2_1/c", "property": "band gap under pressure", "method": {"name": "r²SCAN+U (U = 1.4 eV on Ti), from cells of slightly less and more volume with the shape and atoms relaxed, at 0 K", "program": "dft", "known_error": "In our tests of r²SCAN on nine mostly stiff crystals without moments, the gap's dE/d ln V was on average 1.0 eV from the measured one and its dE/dP 7 meV per GPa, though a soft crystal's error per GPa can be many times that."}, "notes": ["The remaining notes are on the crystal's structure and ground state.", "In our tests on oxides, the gap in r²SCAN with a U missed measured ones by 0.5 eV on average, and was about as often too wide as too narrow."], "structure": {"cell": {"a": 4.69, "b": 8.009, "c": 6.809, "beta": 111.29}, "sites": [["Ti", "2a", 0, 0, 0], ["S", "4e", 0.3538, 0.1366, 0.6832], ["O", "4e", 0.1263, 0.0449, 0.7573], ["O", "4e", 0.2433, 0.1803, 0.1608], ["O", "4e", 0.3509, 0.6503, 0.6195]], "relaxed_in": "r²SCAN+U (U = 1.4 eV on Ti)", "starting_structure": "a guess, made by putting other elements into another crystal's structure, and relaxing or resizing it with learned potentials"}, "values": {"gap_slope_with_pressure_meV_per_GPa": -76.5, "gap_slope_with_log_volume_eV": 2.05, "least_direct_gap_slope_with_log_volume_eV": 2.23, "hydrostatic_bulk_modulus_GPa": 26.8}, "ground_state": {"method": "r²SCAN+U", "program": "dft", "energy_above_hull_meV_per_atom": 62, "band_gap_eV": 2.28, "magnetic_order": "none"}, "notes_on_the_results": {"notes": ["With 2% less and more volume (steps of 0.02 in ln V), and the shape and atoms relaxed, the pressure changes by +0.61 and −0.46 GPa, which is a bulk modulus of 26.8 GPa. Each 1% of volume changes a by 0.29%, b by 0.25% and c by 0.74%, and the angles too.", "The r²SCAN+U gap changes by −47 meV when squeezed and by +35 meV when stretched, so dE/d ln V is 2.05 eV and dE/dP is −76.5 meV per GPa.", "The least direct gap changes by −51 meV when squeezed and by +39 meV when stretched, so its dE/d ln V is 2.23 eV and its dE/dP is −83.2 meV per GPa."]}, "run_times": {"this_property": ["r²SCAN+U relaxation in a fixed cell, 9 runs (18 atoms, 162 k-points): from 10 s (3 steps) to 26 s (7 steps) on 16 vCPUs (AMD EPYC), summing to 2.9 min.", "r²SCAN+U single point with band energies, 3 runs (18 atoms, 162 k-points, bands at 51 k-points): 9 to 12 s each on 16 vCPUs (AMD EPYC), summing to 30 s.", "Together these used 54 vCPU-minutes."]}}